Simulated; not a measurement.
{"formula": "ScCoRhGa", "space_group": "F-43m", "property": "relaxed structure and formation energy", "method": {"name": "r²SCAN", "program": "dft", "known_error": "On magnetic metals in our tests, it missed measured formation enthalpies by 0.08 eV per atom and volumes by 2% on average. Its competing phases and elements may have used any of our builds. Put on one zero, their energies agreed within 0.13 meV per atom in nine of ten, but about one magnetic run in fifty ended in another state."}, "notes": ["A learned potential took the relaxation's first steps, and DFT finished it. No distortion of lower symmetry was looked for, except any that an order of spins or orbitals brings, so the crystal may be unstable against one.", "The hull is built from a list of measured and predicted phases of these elements, in the same method. Most of those were relaxed by a learned potential and then loosely by DFT, which in a few left the potential's cell as it was.", "In our tests the cohesive energies of 22 transition metals missed by 0.4 eV per atom on average, and a compound carries its elements' errors in proportion.", "The states at the Fermi level are averaged over about 0.1 eV.", "The formation energy is relative to hcp Sc (ferromagnetic in r²SCAN, unlike the real metal; the moments lower that metal by about 40 meV per Sc atom), ferromagnetic fcc Co (lower in r²SCAN than its usual form), fcc Rh and α-Ga.", "Our list of phases has no other structure of this formula, so none was compared.", "r²SCAN puts the magnetic metals Cr, Fe and Co too low in energy beside many of their compounds, so one that has been made can seem unstable, most of all where that element is among its competing phases. In our tests, the formation energies of CoSb, Co₂P, Zr₂Co, HfCo₂, FeGe, FeSi and Cr₃Si lay about 0.1 to 0.2 eV per atom above measured ones, but those of Pt's alloys with Cr or Fe (CrPt₃, FePt, FePt₃ and Fe₃Pt) lay about as far below.", "r²SCAN can give a metal moments that are too large, or that the real one lacks, and can choose the wrong order."], "caution": "Some of these results are doubtful; see the notes after them.", "values": {"formation_energy_eV_per_atom": -0.669, "energy_above_hull_meV_per_atom": 47, "cohesive_energy_eV_per_atom": 4.93, "band_gap_eV": 0.0, "states_at_fermi_level_per_eV_per_atom": 0.25, "unenhanced_sommerfeld_coefficient_mJ_per_K2_per_mol_of_atoms": 0.58, "density_g_per_cm3": 8.12, "volume_Å3_per_atom": 14.13, "magnetic_order": "antiferromagnetic", "kind_of_order_is_decided_in_this_method": true, "net_moment_μB_per_formula_unit": 0.0, "dimensions_of_bonding": 3, "is_polar": false, "nearest_neighbours_Å": {"Co–Ga": 2.64, "Sc–Co": 2.64, "Sc–Rh": 2.64}, "neighbours": {"Sc": "4 Co at 2.64 Å, 4 Rh at 2.64 Å and 6 Ga at 3.05 Å", "Co": "4 Sc at 2.64 Å, 4 Ga at 2.64 Å and 6 Rh at 3.05 Å", "Rh": "4 Sc at 2.64 Å, 4 Ga at 2.64 Å and 6 Co at 3.05 Å", "Ga": "4 Co at 2.64 Å, 4 Rh at 2.64 Å and 6 Sc at 3.05 Å"}, "lowest_mixture_of_other_formulas": [{"formula": "Sc6Rh5Ga7", "space_group": "P6_3/mcm", "share_of_atoms": 0.409, "formation_energy_eV_per_atom": -0.919, "structure_is_by_analogy": true}, {"formula": "ScRh2Ga", "space_group": "Fm-3m", "share_of_atoms": 0.273, "formation_energy_eV_per_atom": -1.038, "structure_is_from": "the Materials Project"}, {"formula": "Co", "share_of_atoms": 0.182}, {"formula": "Sc2Co3Ga", "space_group": "P6_3/mmc", "share_of_atoms": 0.136, "formation_energy_eV_per_atom": -0.416, "structure_is_from": "OQMD"}], "energy_above_that_mixture_meV_per_atom": 47}, "structure": {"cell": {"a": 6.092}, "sites": [["Sc", "4a", 0, 0, 0], ["Co", "4c", 0.25, 0.25, 0.25], ["Rh", "4d", 0.75, 0.75, 0.75], ["Ga", "4b", 0.5, 0.5, 0.5]], "relaxed_in": "r²SCAN", "before_relaxation": {"source": "a calculated one from the Open Quantum Materials Database", "space_group": "F-43m", "cell": {"a": 6.115}, "sites": [["Sc", "4a", 0, 0, 0], ["Co", "4c", 0.25, 0.25, 0.25], ["Rh", "4d", 0.75, 0.75, 0.75], ["Ga", "4b", 0.5, 0.5, 0.5]]}}, "notes_on_the_results": {"notes": ["In its magnetic order, a distortion strains the crystal by up to 0.4%, which is averaged out in the structure that is given.", "It has no gap, as the valence and conduction bands overlap, by at least 0.67 eV."]}, "run_times": {"relaxation_and_ground_state": ["The learned potential PET-OMat, first guess at the structure, which DFT may not use (4 atoms): 8 s on 4 vCPUs (Intel Xeon).", "r²SCAN single point, 8 runs: from 6 s (4 atoms, 8×8×8 k-mesh, light settings) to 28 s (16 atoms, 128 k-points, spin-polarised, light settings) on 4 vCPUs (AMD EPYC), summing to 1.9 min.", "r²SCAN single point, 2 runs (spin-polarised): 43 s (8 atoms, 2,048 k-points) and 62 s (16 atoms, 1,024 k-points) on 16 vCPUs (AMD EPYC).", "r²SCAN relaxation, 2 runs (4 atoms, 9×9×9 k-mesh, spin-polarised, 5 steps): 16 to 19 s each on 4 vCPUs (AMD EPYC).", "r²SCAN relaxation, 4 runs (spin-polarised, 5 steps): from 15 s (8 atoms, 360 k-points) to 31 s (16 atoms, 200 k-points) on 16 vCPUs (AMD EPYC), summing to 92 s.", "r²SCAN single point with band energies, 4 runs (16 atoms, 1,024 k-points, spin-polarised): from 37 s (bands at 14 k-points) to 2.4 min (bands at 303 k-points) on 16 vCPUs (AMD EPYC), summing to 5.2 min.", "Together these used 2.4 vCPU-hours."]}}